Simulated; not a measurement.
{"formula": "PdSe2", "space_group": "Pbca", "property": "relaxed structure and ground state", "method": {"name": "PBE", "program": "dft", "in_general": "The crystal is relaxed with density functional theory in a plane-wave PAW code, using PBE, a GGA functional, with spin. DFT starts from a learned potential's guess (PET-MAD or PET-OMat) where that lies near the starting structure, and from the starting structure too where the guess goes far. A few collinear magnetic orders are tried wherever a moment survives, and the relaxation keeps the starting symmetry unless such an order lowers it. All this is at 0 K, for perfectly ordered crystals, without zero-point energy, spin–orbit coupling, a Hubbard U or long-range dispersion forces."}, "values": {"volume_Å3_per_atom": 24.87, "density_g_per_cm3": 5.88, "formation_energy_eV_per_atom": -0.29, "band_gap_eV": 0.55, "least_direct_gap_eV": 0.98, "magnetic_order": "none"}, "structure": {"cell": {"a": 5.777, "b": 5.932, "c": 8.709}, "sites": [["Pd", "4a", 0, 0, 0], ["Se", "8c", 0.1114, 0.1197, 0.4154]], "relaxed_in": "PBE", "starting_structure": "a measured one from the Crystallography Open Database", "before_relaxation": {"space_group": "Pbca", "cell": {"a": 5.72, "b": 5.8, "c": 7.67}, "sites": [["Pd", "4a", 0, 0, 0], ["Se", "8c", 0.11, 0.12, 0.41]]}}, "measured": ["Measured at an unlisted temperature: a = 5.720 Å, b = 5.800 Å and c = 7.670 Å (Naturwissenschaften 44, 229, 1957; COD 1539273). The relaxed volume is 17.3% larger. In the measured cell, the relaxed fractional coordinates put every atom within 0.05 Å of its measured place."], "notes_on_the_results": {"notes": ["Relaxed PdSe₂: space group Pbca, 12 atoms in the primitive cell, 24.87 Å³ per atom, 5.88 g/cm³", "Neighbours: Pd has 4 Se (2 at 2.46 and 2 at 2.47 Å) [PdSe₄ square, angles 86 to 94°]. Se has 1 Se at 2.42 Å and 2 Pd at 2.46 and 2.47 Å.", "The strongest bonds, judged by their lengths, form layers, and the shortest contact between those is Pd–Se at 3.74 Å.", "Formation energy: −0.290 eV per atom, from fcc Pd (space group Fm-3m) and trigonal Se (space group P3_121).", "Magnetism: no moments survive from a start with parallel spins.", "Band gap (PBE): 0.55 eV, indirect, from Γ to a point near k = (0.33, 0.43, 0). The least direct gap is 0.98 eV, at a point near k = (0.29, 0, 0). Here k is in the reciprocal axes of the conventional cell."]}, "run_times": {"this_calculation": ["PBE single point, 2 runs (12 atoms): 11 s (36 k-points, spin-polarised) and 26 s (192 k-points) on 4 vCPUs.", "PBE relaxation, 2 runs (12 atoms, 72 k-points): 33 s (2 steps) and 85 s (12 steps) on 4 vCPUs.", "PBE relaxation (12 atoms, 150 k-points, 2 steps): 7 s on 16 vCPUs (AMD EPYC).", "PBE single point with band energies (12 atoms, 72 k-points, bands at 108 k-points): 7 s on 16 vCPUs (AMD EPYC).", "PBE single point with band energies, 2 runs (12 atoms, 72 k-points): 9 s (bands at 10 k-points) and 14 s (bands at 31 k-points) on 4 vCPUs (AMD EPYC).", "Together these used 16 vCPU-minutes."]}}